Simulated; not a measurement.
{"formula": "Zr3CoRu2", "space_group": "P4/mmm", "property": "optical response and colour of a metal", "method": {"name": "r²SCAN", "program": "dft", "known_error": "In our tests on 21 metals, its reflectance near 633 nm missed the measured one by 4 percentage points in the median, but by 19 to 28 in copper, TiN and AuAl₂, and in an earlier test by 38 in VN."}, "notes": ["The spectrum is that of independent particles, without local fields or spin–orbit coupling. The free electrons' damping isn't calculated, but taken as 0.1 eV. The transitions between bands are smeared by 0.1 eV, and their lifetimes, which would smooth peaks and dips, are left out.", "A reflectance is a flat surface's at normal incidence, and the colour is that of its mirror reflection in daylight. They and ε are means over polarisations. The film is free-standing and has that mean ε, and the sunlight is AM1.5G. The sphere is far smaller than the wavelength, and a value for a range is a mean over photon energy. The dip is the lowest clear local minimum from 390 to 750 nm, and its place is only rough.", "These are the figures of the magnetic order that is given, and can change much with that order. The plasma energy and colour can be far off if the moments are false.", "The lowest plasmon is taken as the first energy at which ε₁ rises through zero with an ε₂ under 2, or under 5 if that zero is sharp. The strongest peak of energy loss can lie far higher. Over 8 eV ε₁ often grazes zero, so the plasmon can be many eV wide, and another zero could have counted. Its energy hasn't been tested against measurement.", "The remaining notes are on the crystal's structure and ground state.", "r²SCAN puts the magnetic metals Cr, Fe and Co too low in energy beside many of their compounds, so one that has been made can seem unstable, most of all where that element is among its competing phases.", "r²SCAN can give a metal moments that are too large, or that the real one lacks, and can choose the wrong order."], "values": {"unscreened_plasma_energy_of_free_electrons_eV": 4.35, "least_unscreened_plasma_energy_over_polarisations_eV": 4.13, "polarisation_of_plasmon_and_onset": "none, as they are those of the mean ε", "lowest_plasmon_eV": 12.98, "interband_onset_eV": null, "reflectance_percent": {"450 nm": 49, "550 nm": 50, "633 nm": 50, "650 nm": 51}, "permittivity_at_633_nm": {"ε1": 7.0, "ε2": 21}, "dip_in_reflectance": {"wavelength_nm": 460, "reflectance_percent": 49}, "interband_ε2": {"0.5 eV": 39, "0.75 eV": 27, "1 eV": 24, "1.25 eV": 23, "1.5 eV": 25, "2 eV": 20, "3 eV": 20, "5 eV": 13}, "colour_CIELAB": {"L*": 76, "a*": 0, "b*": 0, "C*": 0}, "sunlight_absorbed_by_an_opaque_piece_percent": 46, "daylight_through_a_10_nm_film_percent": 21, "width_of_hyperbolic_range_eV": 0.0, "absorption_of_a_small_sphere_in_water_um2_per_um3": {"400 to 700 nm": 10, "700 to 1350 nm": 4.9}, "mean_interband_ε2_from_800_to_2500_nm": 26}, "structure": {"cell": {"a": 3.239, "c": 9.767}, "sites": [["Zr", "1a", 0, 0, 0], ["Zr", "2g", 0, 0, 0.3362], ["Co", "1d", 0.5, 0.5, 0.5], ["Ru", "2h", 0.5, 0.5, 0.1673]], "relaxed_in": "r²SCAN", "starting_structure": "a calculated one from the Alexandria database"}, "ground_state": {"method": "r²SCAN", "program": "dft", "energy_above_hull_meV_per_atom": 9, "magnetic_order": "ferromagnetic"}, "notes_on_the_results": {"notes": ["The free electrons' plasma energy is 4.35 eV (4.5 across c and 4.1 along c). The mean ε₁ first rises through zero at 0.95 eV, but with an ε₂ of 27 that is too damped to count as a plasmon. The lowest zero that is sharp, or has little loss, is the plasmon at 12.98 eV.", "The mean ε₂ of the transitions between bands is already over 1 at 0.3 eV, the lowest energy that is looked at, so no onset is given. A clear window, in which it stays under 1 just above the plasmon, is looked for only where the plasmon lies under 5 eV.", "The absorption of a small sphere of it in water has no strong, clear peak between 0.5 and 5 eV, but rises to 41 μm² per μm³ by 5 eV. The sphere's plasmon needs ε₁ near −3.5 and a small ε₂."]}, "run_times": {"this_property": ["r²SCAN single point with independent-particle optics (6 atoms, 968 k-points, 484-point k-mesh for the optics, 105 bands, k·p interpolation between the k-points, spin-polarised): 99 s on 4 vCPUs (AMD EPYC)."]}}